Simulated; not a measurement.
{"formula": "FeOSe", "space_group": "P2_1/c", "property": "surface energy and work function", "of": {"face": "(1 0 0)", "termination": "Se, with Fe at 0.64 Å beneath it as cut"}, "method": {"name": "r²SCAN on a slab", "program": "dft", "known_error": "In our r²SCAN tests on four faces of Fe and Ni, work functions were 0.25 to 1.0 eV too low, and Fe's mean surface energy matched measurement; other magnets' are untested."}, "notes": ["The slab was started in the crystal's magnetic order, and no other was tried at the face.", "The surface stress is rough: in our test on one face of a metal, it went from 0.8 to 1.9 N/m with the mesh and the thickness.", "The moments are sizes, for each element's outermost atoms, however deep those lie. Each is within a sphere whose radius is about 0.4 of its atom's shortest bond, so a change in that bond at the face changes the value by that alone.", "The cut breaks 13.0 Fe–Se (2.66 Å) bonds per nm², for the two new faces together.", "The slab is bare and stoichiometric. A learned potential (PET-OMat) chose its cut and starting positions, from which r²SCAN relaxed it. A reconstruction may have been missed, and no other thickness was tried.", "The remaining notes are on the crystal's structure and ground state.", "r²SCAN can choose the wrong magnetic order, or give one to a crystal that really has none."], "caution": "Some of these results are doubtful; see the notes after them.", "structure": {"cell": {"a": 5.741, "b": 5.471, "c": 5.617, "beta": 104.6}, "sites": [["Fe", "4e", 0.206, 0.0194, 0.2331], ["O", "4e", 0.1501, 0.1094, 0.8492], ["Se", "4e", 0.3221, 0.5995, 0.1756]], "relaxed_in": "r²SCAN", "starting_structure": "a calculated one from the Alexandria database", "slab": {"atoms": 24, "thickness_A": 11.1, "surface_cell": {"a": 5.47, "b": 5.62, "gamma": 90.0}}}, "values": {"surface_energy_J_per_m2": 0.26, "work_function_eV": null, "tensile_surface_stress_averaged_over_directions_N_per_m": 2.5, "outer_atoms_move_out_from_slab_middle_A": {"Se": 0.11}, "moment_within_spheres_of_topmost_atoms_μB": {"Fe": 3.25}, "their_moment_within_spheres_in_the_crystal_μB": {"Fe": 3.28}}, "ground_state": {"method": "r²SCAN", "program": "dft", "energy_above_hull_meV_per_atom": 460, "magnetic_order": "antiferromagnetic"}, "notes_on_the_results": {"notes": ["The crystal has next to no gap, but the slab has one of 0.29 eV, and its Fermi level is taken at the middle of that. So its levels are unreliable, and aren't given as values.", "The atoms of so soft a crystal can stay where the learned potential left them, with forces under the limit, so the outer atoms' moves are unsure.", "The remaining notes are on the crystal's structure and ground state.", "Without a U, the gap in r²SCAN of a compound with moments on an open d shell can be several times too narrow."]}, "run_times": {"this_property": ["The learned potential PET-OMat, first guess at the structure, which DFT may not use (12 atoms): 9 s on 4 vCPUs (AMD EPYC).", "The learned potential PET-OMat, screening and relaxations of candidate slabs, 3 runs (at most 96 atoms): from 56 s (1 face) to 7.1 min (13 faces) on 16 vCPUs (AMD EPYC), summing to 9.1 min.", "r²SCAN relaxation in a fixed cell, 3 runs (spin-polarised, cell with vacuum): from 65 s (24 atoms, 49 k-points, 5 steps) to 14 min (36 atoms, 42 k-points, 38 steps) on 16 vCPUs (AMD EPYC), summing to 26 min.", "r²SCAN single point, 6 runs (spin-polarised): from 62 s (12 atoms, 1,200 k-points) to 2.7 min (36 atoms, 80 k-points, cell with vacuum) on 16 vCPUs (AMD EPYC), summing to 9.5 min.", "r²SCAN single point with band energies (24 atoms, 100 k-points, bands at 38 k-points, spin-polarised, cell with vacuum): 1.9 min on 16 vCPUs (AMD EPYC).", "Together these used 12 vCPU-hours.", "These runs were for 3 cuts of its faces together."]}}